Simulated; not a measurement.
{"material": "amorphous Ta₀.₈B₀.₂O₂.₃ on Si₃Ge", "family": "amorphous insulators on silicon, germanium and other cubic channels", "design": {"channel": "Si3Ge", "host": "Ta", "guest": "B", "share": 0.2, "nitrogen": 0}, "what": "one periodic stack of amorphous Ta₀.₈B₀.₂O₂.₃ and Si₃Ge(001), with two interfaces", "formula": "Ta27B7Ge24O94Si64", "method": "A stack is periodic, with two abrupt interfaces on Si₃Ge(001), and has no native oxide, interlayer, hydrogen or fixed charge. The insulator has just enough extra anions to take the electrons of the faces' cut bonds. The channel is an unstrained, ordered cell of eight atoms, and not a random alloy. The insulator was melted and quenched between the faces by the learned potential PET-MAD, with every mass set to 25 u, under restraints that keep the channel whole, its back bonds free of anions, the anions apart and the film unpolarised. Then r²SCAN relaxed it for up to about eight steps at one k-point, with the channel's inner planes held, and lined up the two sides by the potentials at their atoms. The insulator's edges are medians over 6 cells of the glass alone, which PET-MAD quenched and r²SCAN relaxed. They are from PBE0 with 1/ε∞ of exact exchange, in one snapshot of PET-MAD's zero-point and 300 K vibrations. The channel's edges are HSE06's at r²SCAN's lattice, with the valence edge raised as spin–orbit coupling raises r²SCAN's. The code is our DFT code, but for the channel's lattice and spin–orbit shift and the glass's ε∞, which are VASP's.", "check_against_measurements": {"summary": "This method failed its check, against internal photoemission from one group on 12 channels and photoemission from seven groups on silicon. Between channels, a change in the insulator's conduction edge over the channel's valence edge was 0.68 eV off (root mean square), where 0.5 was allowed and predicting no change gives 0.70. A change of insulator was 0.69 eV off for electrons, against 0.64, and 0.87 for holes, against 0.92. Without silica, both were about twice as far off as predicting no change. Against internal photoemission, the conduction edges of insulators other than silica lay 0.5 eV too low on silicon, on average, and 0.5 eV too high on germanium. Barriers for holes were 0.7 eV too high on average, and Al₂O₃'s and HfO₂'s on silicon 0.9 to 2.3 eV too high. Nine of the alloy channels weren't compared, SiGe among them. The channel's gap, which the barrier for electrons subtracts, is unchecked, as are the density, the permittivity and the bonds.", "properties": {}}, "caveats": ["The potential feels no long-range field, and it sets where the ions near the interface end up, and so the interface's dipole. Melting eight pairs again in r²SCAN moved their mean barriers by up to 0.7 eV, and the standard errors leave that out.", "A stack has a gap if r²SCAN gives it over 0.3 eV at its one k-point. The others are averaged in, and the mean is unsound if they are the majority.", "By our own rule, a cell is partly crystallised if its cations' strongest Bragg peak is over half a perfect crystal's. Glassy ones have 0.15 to 0.4 of it, and some lie between.", "The hybrid's gaps of these glasses can miss those of real films by about 2 eV either way. Silica's is 9.9 eV against a measured 8.9 (Afanas'ev and Stesmans, 2000)."], "against_photoemission": "This very pair wasn't compared. In the check's Ta₂O₅ on Si, the barrier for holes is 0.53 eV above one group's measured value. This design may miss by another amount.", "this_stack": {"electron_barrier_ev": 0.723, "hole_barrier_ev": 4.213, "r2scan_gap_at_one_k_point_ev": 0.698}, "mean_of_all_stacks": {"electron_barrier_ev": 0.693, "hole_barrier_ev": 4.24, "percent_with_a_gap": 80.0}, "partly_crystallised": false, "strongest_bragg_peak_of_the_cations": 0.361, "mean_atom_of_the_channel_faces": {"bonds_to_insulator_anions": 2.125, "bonds_to_insulator_cations": 0.0, "bonds_along_the_face": 0.0, "share_with_under_four_bonds": 0.0}, "largest_force_left_ev_angstrom": 0.669, "quench_ps": 13.8, "structure_from_learned_potential": {"lattice_angstrom": [[10.99, 0.0, 0.0], [0.0, 10.99, 0.0], [0.0, 0.0, 32.111]], "sites_fractional": [["Si", 0.0369, 0.0446, 0.4307], ["Si", 0.2333, 0.2666, 0.4381], ["Si", 0.0059, 0.5259, 0.4284], ["Si", 0.2134, 0.7212, 0.4295], ["Si", 0.5086, 0.0317, 0.431], ["Si", 0.7226, 0.2221, 0.4288], ["Si", 0.4566, 0.4635, 0.431], ["Si", 0.765, 0.7589, 0.4263], ["Ge", 0.1154, 0.3763, 0.3884], ["Si", 0.3654, 0.1395, 0.3893], ["Ge", 0.1219, 0.8798, 0.3886], ["Si", 0.3676, 0.621, 0.3887], ["Ge", 0.6158, 0.3725, 0.3885], ["Si", 0.8771, 0.1271, 0.3877], ["Ge", 0.6161, 0.8775, 0.3897], ["Si", 0.8797, 0.6348, 0.3825], ["Si", 0.9963, 0.251, 0.3434], ["Ge", 0.2552, 0.0024, 0.3443], ["Si", 0.0038, 0.7559, 0.3414], ["Ge", 0.2464, 0.498, 0.3432], ["Si", 0.4956, 0.2476, 0.3431], ["Ge", 0.7495, 0.9981, 0.344], ["Si", 0.4958, 0.7474, 0.3451], ["Ge", 0.7487, 0.4999, 0.344], ["Si", 0.1236, 0.1264, 0.2995], ["Si", 0.3764, 0.3736, 0.2995], ["Si", 0.1236, 0.6264, 0.2995], ["Si", 0.3764, 0.8736, 0.2995], ["Si", 0.6236, 0.1264, 0.2995], ["Si", 0.8764, 0.3736, 0.2995], ["Si", 0.6236, 0.6264, 0.2995], ["Si", 0.8764, 0.8736, 0.2995], ["Si", 0.9986, 0.0014, 0.2576], ["Si", 0.2514, 0.2486, 0.2576], ["Si", 0.9986, 0.5014, 0.2576], ["Si", 0.2514, 0.7486, 0.2576], ["Si", 0.4986, 0.0014, 0.2576], ["Si", 0.7514, 0.2486, 0.2576], ["Si", 0.4986, 0.5014, 0.2576], ["Si", 0.7514, 0.7486, 0.2576], ["Ge", 0.1236, 0.3736, 0.2149], ["Si", 0.3764, 0.1264, 0.2149], ["Ge", 0.1236, 0.8736, 0.2149], ["Si", 0.3764, 0.6264, 0.2149], ["Ge", 0.6236, 0.3736, 0.2149], ["Si", 0.8764, 0.1264, 0.2149], ["Ge", 0.6236, 0.8736, 0.2149], ["Si", 0.8764, 0.6264, 0.2149], ["Si", 0.9986, 0.2486, 0.1711], ["Ge", 0.2514, 0.0014, 0.1711], ["Si", 0.9986, 0.7486, 0.1711], ["Ge", 0.2514, 0.5014, 0.1711], ["Si", 0.4986, 0.2486, 0.1711], ["Ge", 0.7514, 0.0014, 0.1711], ["Si", 0.4986, 0.7486, 0.1711], ["Ge", 0.7514, 0.5014, 0.1711], ["Si", 0.1236, 0.1264, 0.1283], ["Si", 0.3764, 0.3736, 0.1283], ["Si", 0.1236, 0.6264, 0.1283], ["Si", 0.3764, 0.8736, 0.1283], ["Si", 0.6236, 0.1264, 0.1283], ["Si", 0.8764, 0.3736, 0.1283], ["Si", 0.6236, 0.6264, 0.1283], ["Si", 0.8764, 0.8736, 0.1283], ["Si", 0.0049, 0.995, 0.0861], ["Si", 0.2575, 0.2461, 0.0857], ["Si", 0.0026, 0.4997, 0.0865], ["Si", 0.2517, 0.7477, 0.0856], ["Si", 0.5012, 0.0006, 0.0859], ["Si", 0.7558, 0.2438, 0.0866], ["Si", 0.4977, 0.5009, 0.0891], ["Si", 0.7575, 0.7461, 0.0875], ["Ge", 0.1287, 0.3734, 0.0437], ["Si", 0.3927, 0.1318, 0.0415], ["Ge", 0.1123, 0.8523, 0.0412], ["Si", 0.3872, 0.629, 0.045], ["Ge", 0.6195, 0.3688, 0.0498], ["Si", 0.8893, 0.1279, 0.0435], ["Ge", 0.6258, 0.8683, 0.0457], ["Si", 0.8992, 0.6406, 0.0455], ["Si", 0.0349, 0.2275, 0.9999], ["Ge", 0.2386, 0.0081, 0.0091], ["Si", 0.9753, 0.7618, 0.9801], ["Ge", 0.2811, 0.4841, 0.0031], ["Si", 0.4988, 0.2782, 0.9971], ["Ge", 0.7778, 0.9763, 0.0062], ["Si", 0.5384, 0.7172, 0.0023], ["Ge", 0.746, 0.5152, 0.0168], ["Ta", 0.2009, 0.5993, 0.7284], ["O", 0.4654, 0.9345, 0.7162], ["O", 0.4356, 0.243, 0.6515], ["Ta", 0.5205, 0.5339, 0.8568], ["O", 0.8718, 0.9599, 0.6112], ["O", 0.9326, 0.474, 0.4692], ["O", 0.5882, 0.0253, 0.6469], ["O", 0.0309, 0.6499, 0.6003], ["O", 0.7457, 0.2367, 0.8979], ["O", 0.3633, 0.1489, 0.7303], ["O", 0.4875, 0.7791, 0.9599], ["O", 0.4182, 0.3862, 0.7415], ["Ta", 0.6405, 0.8439, 0.84], ["Ta", 0.2656, 0.5535, 0.8952], ["Ta", 0.9206, 0.347, 0.6039], ["Ta", 0.3519, 0.0002, 0.9076], ["O", 0.3138, 0.8493, 0.7937], ["O", 0.994, 0.0899, 0.6824], ["O", 0.9143, 0.0601, 0.8153], ["B", 0.8508, 0.9667, 0.7946], ["Ta", 0.4029, 0.2748, 0.8555], ["O", 0.1049, 0.2086, 0.7598], ["O", 0.0167, 0.2784, 0.9509], ["O", 0.2613, 0.7821, 0.7214], ["O", 0.2571, 0.1828, 0.9018], ["O", 0.4325, 0.6343, 0.9087], ["O", 0.7138, 0.6533, 0.4568], ["O", 0.2362, 0.5412, 0.9535], ["O", 0.1376, 0.9444, 0.6124], ["O", 0.6234, 0.688, 0.8614], ["O", 0.8729, 0.5113, 0.614], ["O", 0.1435, 0.4202, 0.8836], ["O", 0.4599, 0.7059, 0.5357], ["Ta", 0.1545, 0.8367, 0.7748], ["O", 0.388, 0.3706, 0.9868], ["O", 0.2608, 0.7788, 0.4744], ["O", 0.5191, 0.7657, 0.4654], ["O", 0.063, 0.827, 0.9455], ["O", 0.8487, 0.8513, 0.4546], ["Ta", 0.7818, 0.8407, 0.5708], ["O", 0.1388, 0.144, 0.4438], ["O", 0.0643, 0.8407, 0.8236], ["O", 0.1341, 0.1229, 0.991], ["O", 0.2825, 0.963, 0.958], ["O", 0.4801, 0.8567, 0.6196], ["O", 0.2594, 0.2608, 0.5787], ["O", 0.8806, 0.8961, 0.5271], ["Ta", 0.4618, 0.0879, 0.6839], ["O", 0.9365, 0.6336, 0.9552], ["O", 0.5817, 0.2527, 0.9558], ["Ta", 0.1093, 0.2649, 0.9014], ["O", 0.6538, 0.9741, 0.8782], ["Ta", 0.2902, 0.3137, 0.6362], ["O", 0.2265, 0.5211, 0.5551], ["O", 0.9883, 0.0003, 0.4768], ["O", 0.3847, 0.4015, 0.8944], ["O", 0.1819, 0.6927, 0.8842], ["O", 0.2116, 0.2852, 0.6864], ["Ta", 0.314, 0.8934, 0.6081], ["O", 0.6464, 0.9367, 0.5829], ["O", 0.3578, 0.3582, 0.4398], ["O", 0.6133, 0.1787, 0.7072], ["O", 0.9393, 0.7073, 0.8855], ["Ta", 0.5232, 0.5218, 0.7458], ["O", 0.8019, 0.3101, 0.564], ["O", 0.8307, 0.7218, 0.6104], ["Ta", 0.1696, 0.3669, 0.5434], ["O", 0.495, 0.0374, 0.9455], ["O", 0.6624, 0.4371, 0.7188], ["Ta", 0.5942, 0.6391, 0.5001], ["O", 0.7768, 0.2727, 0.4738], ["B", 0.9043, 0.9139, 0.4854], ["Ta", 0.0067, 0.0407, 0.6259], ["O", 0.4459, 0.9855, 0.4749], ["O", 0.7435, 0.0464, 0.9575], ["O", 0.3361, 0.9229, 0.5519], ["O", 0.2005, 0.3133, 0.4901], ["O", 0.6381, 0.6142, 0.9907], ["O", 0.6989, 0.7287, 0.5391], ["O", 0.7914, 0.4084, 0.9763], ["Ta", 0.8324, 0.3927, 0.5098], ["O", 0.8259, 0.2942, 0.6525], ["O", 0.009, 0.1857, 0.8636], ["O", 0.8786, 0.5003, 0.9003], ["O", 0.1476, 0.5866, 0.6735], ["O", 0.7916, 0.8739, 0.8146], ["O", 0.6214, 0.4789, 0.9045], ["Ta", 0.2657, 0.2826, 0.7471], ["O", 0.0094, 0.1884, 0.599], ["O", 0.3004, 0.2677, 0.8095], ["O", 0.0965, 0.974, 0.7486], ["O", 0.5, 0.5094, 0.4769], ["B", 0.9112, 0.6279, 0.6084], ["O", 0.3629, 0.6105, 0.7541], ["Ta", 0.7347, 0.2892, 0.7024], ["O", 0.5387, 0.8462, 0.7952], ["B", 0.9195, 0.6162, 0.9128], ["O", 0.3359, 0.025, 0.648], ["O", 0.5389, 0.3564, 0.8376], ["O", 0.7104, 0.4987, 0.5192], ["B", 0.5723, 0.9406, 0.6173], ["O", 0.1114, 0.6213, 0.4453], ["O", 0.4386, 0.849, 0.8927], ["Ta", 0.6318, 0.1032, 0.92], ["Ta", 0.1843, 0.579, 0.6139], ["O", 0.8595, 0.8491, 0.9871], ["O", 0.9962, 0.3851, 0.5424], ["O", 0.2684, 0.7295, 0.6152], ["Ta", 0.0662, 0.8354, 0.8851], ["O", 0.0993, 0.406, 0.6134], ["O", 0.5782, 0.5479, 0.799], ["O", 0.3588, 0.5608, 0.8408], ["O", 0.185, 0.4434, 0.7492], ["B", 0.4547, 0.7533, 0.92], ["Ta", 0.9821, 0.1059, 0.7402], ["Ta", 0.4275, 0.7989, 0.7471], ["O", 0.0861, 0.6772, 0.7617], ["B", 0.9597, 0.0715, 0.8551], ["O", 0.9624, 0.9826, 0.8835], ["Ta", 0.3994, 0.8344, 0.5015], ["Ta", 0.7555, 0.3942, 0.9202], ["O", 0.549, 0.6852, 0.7247], ["O", 0.6215, 0.1225, 0.4445], ["O", 0.8547, 0.9831, 0.7533], ["O", 0.3266, 0.4767, 0.6342], ["O", 0.8525, 0.2358, 0.7393], ["O", 0.4656, 0.1223, 0.8738], ["O", 0.2111, 0.9425, 0.8808]]}, "structure_after_r2scan": {"lattice_angstrom": [[10.99, 0.0, 0.0], [0.0, 10.99, 0.0], [0.0, 0.0, 32.111]], "sites_fractional": [["Si", 0.0339, 0.0379, 0.4265], ["Si", 0.2377, 0.2555, 0.4322], ["Si", 0.0063, 0.5252, 0.4263], ["Si", 0.2151, 0.7186, 0.427], ["Si", 0.5132, 0.0274, 0.4278], ["Si", 0.7246, 0.2195, 0.4251], ["Si", 0.4555, 0.461, 0.4284], ["Si", 0.7628, 0.7554, 0.4245], ["Ge", 0.1135, 0.374, 0.3877], ["Si", 0.3696, 0.1341, 0.3877], ["Ge", 0.1218, 0.8758, 0.387], ["Si", 0.3696, 0.6205, 0.3879], ["Ge", 0.618, 0.3736, 0.3879], ["Si", 0.8776, 0.1252, 0.3852], ["Ge", 0.6165, 0.8732, 0.3881], ["Si", 0.8801, 0.6346, 0.3816], ["Si", 0.9964, 0.2505, 0.3419], ["Ge", 0.2546, 0.001, 0.3431], ["Si", 0.0035, 0.7547, 0.3403], ["Ge", 0.2457, 0.4979, 0.3427], ["Si", 0.4972, 0.2481, 0.3423], ["Ge", 0.7487, 0.9969, 0.3428], ["Si", 0.495, 0.7459, 0.3438], ["Ge", 0.7492, 0.5, 0.3432], ["Si", 0.1236, 0.1264, 0.2995], ["Si", 0.3764, 0.3736, 0.2995], ["Si", 0.1236, 0.6264, 0.2995], ["Si", 0.3764, 0.8736, 0.2995], ["Si", 0.6236, 0.1264, 0.2995], ["Si", 0.8764, 0.3736, 0.2995], ["Si", 0.6236, 0.6264, 0.2995], ["Si", 0.8764, 0.8736, 0.2995], ["Si", 0.9986, 0.0014, 0.2576], ["Si", 0.2514, 0.2486, 0.2576], ["Si", 0.9986, 0.5014, 0.2576], ["Si", 0.2514, 0.7486, 0.2576], ["Si", 0.4986, 0.0014, 0.2576], ["Si", 0.7514, 0.2486, 0.2576], ["Si", 0.4986, 0.5014, 0.2576], ["Si", 0.7514, 0.7486, 0.2576], ["Ge", 0.1236, 0.3736, 0.2149], ["Si", 0.3764, 0.1264, 0.2149], ["Ge", 0.1236, 0.8736, 0.2149], ["Si", 0.3764, 0.6264, 0.2149], ["Ge", 0.6236, 0.3736, 0.2149], ["Si", 0.8764, 0.1264, 0.2149], ["Ge", 0.6236, 0.8736, 0.2149], ["Si", 0.8764, 0.6264, 0.2149], ["Si", 0.9986, 0.2486, 0.1711], ["Ge", 0.2514, 0.0014, 0.1711], ["Si", 0.9986, 0.7486, 0.1711], ["Ge", 0.2514, 0.5014, 0.1711], ["Si", 0.4986, 0.2486, 0.1711], ["Ge", 0.7514, 0.0014, 0.1711], ["Si", 0.4986, 0.7486, 0.1711], ["Ge", 0.7514, 0.5014, 0.1711], ["Si", 0.1236, 0.1264, 0.1283], ["Si", 0.3764, 0.3736, 0.1283], ["Si", 0.1236, 0.6264, 0.1283], ["Si", 0.3764, 0.8736, 0.1283], ["Si", 0.6236, 0.1264, 0.1283], ["Si", 0.8764, 0.3736, 0.1283], ["Si", 0.6236, 0.6264, 0.1283], ["Si", 0.8764, 0.8736, 0.1283], ["Si", 0.0043, 0.9962, 0.0849], ["Si", 0.2556, 0.2469, 0.0852], ["Si", 0.0016, 0.501, 0.0857], ["Si", 0.2466, 0.7532, 0.0844], ["Si", 0.4979, 0.0022, 0.0856], ["Si", 0.7536, 0.2448, 0.0864], ["Si", 0.4932, 0.5044, 0.0891], ["Si", 0.7548, 0.7476, 0.0878], ["Ge", 0.1224, 0.3692, 0.0421], ["Si", 0.389, 0.1328, 0.0398], ["Ge", 0.1106, 0.8582, 0.0367], ["Si", 0.3774, 0.6284, 0.0433], ["Ge", 0.6136, 0.3698, 0.0505], ["Si", 0.8806, 0.1238, 0.0416], ["Ge", 0.6164, 0.8621, 0.0461], ["Si", 0.8913, 0.6396, 0.0442], ["Si", 0.0296, 0.2184, 0.9989], ["Ge", 0.241, 0.0127, 0.004], ["Si", 0.9485, 0.7517, 0.9813], ["Ge", 0.2741, 0.4792, 0.0019], ["Si", 0.4943, 0.2827, 0.9975], ["Ge", 0.7612, 0.9709, 0.0063], ["Si", 0.5283, 0.7151, 0.0002], ["Ge", 0.7346, 0.5184, 0.0172], ["Ta", 0.1837, 0.5974, 0.7187], ["O", 0.4456, 0.9226, 0.7151], ["O", 0.423, 0.2294, 0.6487], ["Ta", 0.4889, 0.5107, 0.8567], ["O", 0.8643, 0.9467, 0.6126], ["O", 0.9342, 0.474, 0.4681], ["O", 0.5754, 0.0051, 0.6468], ["O", 0.0304, 0.6269, 0.5862], ["O", 0.7381, 0.2314, 0.8983], ["O", 0.3472, 0.1428, 0.7274], ["O", 0.4812, 0.7752, 0.9561], ["O", 0.4068, 0.3749, 0.7384], ["Ta", 0.6023, 0.8397, 0.841], ["Ta", 0.2389, 0.5414, 0.8945], ["Ta", 0.9159, 0.331, 0.6018], ["Ta", 0.3253, 0.9894, 0.8957], ["O", 0.2905, 0.8038, 0.7944], ["O", 0.9862, 0.0634, 0.6855], ["O", 0.8924, 0.0472, 0.8134], ["B", 0.8255, 0.9511, 0.7937], ["Ta", 0.3687, 0.2443, 0.8542], ["O", 0.0906, 0.2033, 0.7569], ["O", 0.9939, 0.2727, 0.9514], ["O", 0.2424, 0.7782, 0.7189], ["O", 0.2254, 0.1819, 0.8957], ["O", 0.4, 0.6316, 0.908], ["O", 0.7069, 0.6435, 0.4516], ["O", 0.2141, 0.5301, 0.9523], ["O", 0.1294, 0.9271, 0.6122], ["O", 0.5858, 0.6771, 0.8564], ["O", 0.8747, 0.498, 0.6099], ["O", 0.1086, 0.4145, 0.8821], ["O", 0.4698, 0.7079, 0.5336], ["Ta", 0.1313, 0.8141, 0.7757], ["O", 0.3858, 0.3736, 0.9828], ["O", 0.2628, 0.7778, 0.4719], ["O", 0.514, 0.7561, 0.4613], ["O", 0.0449, 0.8034, 0.9446], ["O", 0.8381, 0.8446, 0.4563], ["Ta", 0.78, 0.835, 0.5682], ["O", 0.1404, 0.133, 0.4378], ["O", 0.0361, 0.8154, 0.8225], ["O", 0.1335, 0.1233, 0.9837], ["O", 0.305, 0.9753, 0.9531], ["O", 0.468, 0.8375, 0.6187], ["O", 0.2548, 0.24, 0.5759], ["O", 0.8744, 0.9097, 0.5266], ["Ta", 0.4487, 0.0769, 0.6825], ["O", 0.8986, 0.6288, 0.9541], ["O", 0.5897, 0.2621, 0.9581], ["Ta", 0.0764, 0.2598, 0.9003], ["O", 0.6278, 0.9855, 0.8749], ["Ta", 0.2774, 0.2999, 0.6332], ["O", 0.2287, 0.4989, 0.5492], ["O", 0.9853, 0.9943, 0.4728], ["O", 0.3522, 0.3928, 0.8904], ["O", 0.1464, 0.6746, 0.8807], ["O", 0.1969, 0.2701, 0.6824], ["Ta", 0.3053, 0.8824, 0.6045], ["O", 0.6372, 0.9155, 0.5831], ["O", 0.3573, 0.3557, 0.436], ["O", 0.6025, 0.1699, 0.7019], ["O", 0.8982, 0.7005, 0.8847], ["Ta", 0.5139, 0.5074, 0.7439], ["O", 0.7993, 0.3018, 0.5616], ["O", 0.8381, 0.7087, 0.6032], ["Ta", 0.1696, 0.3436, 0.5386], ["O", 0.4518, 0.1308, 0.9105], ["O", 0.6541, 0.4267, 0.7173], ["Ta", 0.5944, 0.6321, 0.4969], ["O", 0.7807, 0.2685, 0.4704], ["B", 0.8982, 0.9144, 0.4843], ["Ta", 0.0002, 0.0232, 0.6283], ["O", 0.4523, 0.9814, 0.4722], ["O", 0.6723, 0.023, 0.9613], ["O", 0.3338, 0.9201, 0.5498], ["O", 0.2047, 0.2942, 0.4857], ["O", 0.6308, 0.6153, 0.9877], ["O", 0.7097, 0.7286, 0.5317], ["O", 0.7822, 0.4136, 0.9769], ["Ta", 0.8338, 0.3867, 0.5066], ["O", 0.8188, 0.287, 0.6512], ["O", 0.9782, 0.1742, 0.8632], ["O", 0.8327, 0.4967, 0.8997], ["O", 0.1316, 0.5875, 0.6639], ["O", 0.7546, 0.8701, 0.8147], ["O", 0.5845, 0.4724, 0.9067], ["Ta", 0.2507, 0.2781, 0.7446], ["O", 0.0014, 0.1711, 0.6013], ["O", 0.2799, 0.2799, 0.8062], ["O", 0.0897, 0.9666, 0.7549], ["O", 0.4977, 0.5038, 0.4751], ["B", 0.9134, 0.6115, 0.5998], ["O", 0.3524, 0.5994, 0.7392], ["Ta", 0.7265, 0.2781, 0.701], ["O", 0.5088, 0.8524, 0.7946], ["B", 0.8776, 0.609, 0.9126], ["O", 0.3285, 0.0145, 0.6447], ["O", 0.5145, 0.3253, 0.8427], ["O", 0.7114, 0.4933, 0.5162], ["B", 0.5619, 0.9195, 0.6175], ["O", 0.1137, 0.6188, 0.4427], ["O", 0.4306, 0.8433, 0.8885], ["Ta", 0.6224, 0.1106, 0.9165], ["Ta", 0.1826, 0.5638, 0.6053], ["O", 0.8452, 0.8581, 0.9802], ["O", 0.9964, 0.3602, 0.5389], ["O", 0.2633, 0.7146, 0.6051], ["Ta", 0.0319, 0.8161, 0.8856], ["O", 0.0978, 0.3896, 0.6086], ["O", 0.5528, 0.5125, 0.7989], ["O", 0.335, 0.5545, 0.8384], ["O", 0.1732, 0.4389, 0.7388], ["B", 0.4384, 0.7462, 0.9179], ["Ta", 0.9699, 0.0887, 0.743], ["Ta", 0.4104, 0.7857, 0.7465], ["O", 0.0632, 0.6656, 0.753], ["B", 0.9338, 0.0591, 0.8541], ["O", 0.934, 0.9673, 0.8814], ["Ta", 0.403, 0.832, 0.4983], ["Ta", 0.7189, 0.3876, 0.9246], ["O", 0.5469, 0.6807, 0.7323], ["O", 0.6259, 0.1183, 0.4408], ["O", 0.842, 0.9599, 0.7524], ["O", 0.3176, 0.4634, 0.6306], ["O", 0.8382, 0.2162, 0.7382], ["O", 0.3706, 0.0715, 0.8434], ["O", 0.178, 0.9246, 0.8802]]}, "definitions": "The barrier for holes is the channel's valence edge less the insulator's, and that for electrons is the insulator's conduction edge less the channel's. By our own rule, the glass's valence edge passes over one filled level for every 20 anions, which in oxides usually puts it 0.2 to 0.7 eV under the highest, and with nitrogen can put it further. Its conduction edge passes over up to as many empty levels that are spread over fewer than ten atoms.", "run_times": ["r²SCAN and HSE06 on the channel's crystal in our DFT code (8 atoms): 120 s on 16 vCPUs (Intel Xeon).", "melt, quench and vibrations of the glass with PET-MAD, 6 runs (99 atoms): 1,955 to 2,280 s each on 4 vCPUs (AMD EPYC).", "r²SCAN relaxation of the glass in our DFT code, 6 runs (99 atoms): 195 to 463 s each on 16 vCPUs (AMD EPYC).", "levels of the glass in our DFT code, once with HSE06 and twice with dielectric-dependent PBE0, 6 runs (99 atoms): 195 to 840 s each on 16 vCPUs (AMD EPYC, Intel Xeon).", "melt and quench of the insulator on the channel with PET-MAD, 10 runs (216 atoms): 594 to 1,890 s each on 16 vCPUs (AMD EPYC, Intel Xeon).", "r²SCAN relaxation of the stack in our DFT code, 10 runs (216 atoms): 143 to 432 s each on 16 vCPUs (AMD EPYC, Intel Xeon)."]}